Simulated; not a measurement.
{"material": "amorphous Si₅₉B₃₁Ti₁₀ oxide", "family": "silicate glasses and oxynitrides", "design": {"base": "Si", "second": "Ti", "second_percent": 10, "third": "B", "third_percent": 31, "fourth": null, "fourth_percent": 0, "nitrogen": 0}, "nominal_atomic_percent": {"B": 10.9, "O": 64.85, "Si": 20.74, "Ti": 3.51}, "method": "One cell of this glass, which learned potentials quenched from the melt and DFT then relaxed. One cell's values scatter about the glass's. Springs kept the hot anions from pairing. So fast a quench leaves more disorder than a real glass has, and the composition may really crystallise or unmix. VASP then calculated the cells in r²SCAN+rVV10 at one k-point, without spin. A learned potential proposes how the ions follow a strain or a field, and directions in which it slides are pinned. That can leave one cell's modulus a fifth too high. The moduli are Voigt's averages, an upper bound. Neighbours are counted within 1.32 times the cation's usual distance to its three nearest anions, and their means are over the cations. The mean bond length averages each kind of bond's median. The formation energy is from the elements' crystals and molecules, with no correction. The electrons' responses are plain r²SCAN's. The spectrum is of independent electrons on a finer mesh, with the empty bands raised by HSE06's shift. Tauc's line is fitted where α is 30,000 to 100,000 per cm, and no gap is given where it ends well below the cells' lowest transitions. The index is at 633 nm, from ε∞ in a finite field, with that spectrum's dispersion.", "check_against_measurements": {"summary": "Against measurements on dense films and bulk glasses of oxides and oxynitrides, this method's mean error, and its root-mean-square error in a change, were: density 1% low and 5% (45 cases); Young's modulus 18% low and 21% (29 cases); index 1% high and 3% (34 cases); dielectric constant κ 3% low and 37% (76 cases); Tauc gap 13% low and 23% (31 cases, and 1 with no value). Over amorphous materials of all sorts, they were 1% high and 2% for 50 bond lengths, and 1% high and 13% for 53 coordination numbers. No formation energy or thermal conductivity was compared.", "properties": {"density": {"bar": "met", "least_change_taken_as_resolved": "12%"}, "Young's modulus": {"bar": "missed, with an error in a change of 21% (23% among films), against a bar of 11% and 64% for predicting no change", "least_change_taken_as_resolved": "26%"}, "refractive index": {"bar": "missed, with an error in a change of 4.1% among films, against a bar of 3.5% and 19% for predicting no change", "least_change_taken_as_resolved": "7%"}, "dielectric constant κ": {"bar": "missed, with an error in a change of 37% (45% among films), against a bar of 15% and 90% for predicting no change", "least_change_taken_as_resolved": "57%"}, "Tauc gap": {"bar": "missed, with an error in a change of 23%, against a bar of 9% and 39% for predicting no change", "least_change_taken_as_resolved": "26%"}, "mean bond length": {"bar": "missed, with an error in a change of 2.7% among films, against a bar of 2% and 22% for predicting no change", "least_change_taken_as_resolved": "4%"}, "mean coordination number": {"bar": "missed, with an error in a change of 13% (15% among films), against a bar of 10% and 69% for predicting no change", "least_change_taken_as_resolved": "17%"}}}, "atoms_in_the_cell": {"B": 10, "O": 63, "Si": 20, "Ti": 4}, "density_g_per_cm3": 2.211, "youngs_modulus_gpa": 52.088, "mean_coordination": 3.824, "mean_bond_length_angstrom": 1.595, "formation_energy_ev_per_atom": -2.888, "bulk_modulus_gpa": 34.822, "shear_modulus_gpa": 20.823, "hse06_gap_between_levels_at_gamma_ev": 4.922, "failures": ["It gave no response to a field. Its Born charges missed their sum rule by over 0.1 e an atom, as a stalled run's can, and it is left out."], "structure_from_the_learned_potential": {"cubic_cell_side_angstrom": 11.185, "positions_angstrom": {"B": [[2.017, 10.671, 4.936], [11.007, 8.322, 6.662], [3.187, 10.086, 7.184], [10.611, 3.804, 8.278], [5.947, 11.111, 5.818], [8.02, 5.914, 10.818], [2.271, 10.158, 9.397], [4.812, 2.062, 5.963], [8.863, 9.871, 2.514], [7.392, 10.96, 3.967]], "O": [[8.464, 1.539, 10.087], [6.856, 3.492, 8.28], [7.46, 4.722, 10.541], [5.049, 4.836, 9.564], [7.466, 5.011, 6.221], [0.574, 4.076, 7.567], [6.509, 11.131, 10.822], [1.405, 2.831, 4.138], [9.612, 10.578, 1.609], [9.715, 9.063, 9.281], [1.005, 9.802, 9.755], [6.435, 10.018, 6.455], [3.592, 2.034, 5.375], [2.444, 10.703, 8.148], [8.795, 4.146, 2.078], [2.808, 4.724, 10.83], [5.541, 3.223, 6.012], [10.24, 5.693, 5.2], [9.315, 8.785, 3.162], [6.429, 9.13, 8.939], [10.437, 0.35, 8.806], [1.191, 6.148, 0.993], [1.097, 10.686, 1.357], [10.769, 1.235, 0.128], [2.563, 4.391, 5.941], [11.025, 8.28, 5.29], [3.66, 3.969, 3.591], [7.944, 8.967, 11.12], [6.026, 7.484, 6.762], [7.814, 2.576, 3.835], [11.024, 1.254, 2.786], [10.398, 7.829, 0.295], [2.704, 5.672, 8.308], [7.571, 10.307, 2.805], [8.0, 6.315, 3.628], [6.199, 4.02, 2.291], [8.498, 0.23, 4.68], [10.236, 6.362, 2.49], [10.243, 2.148, 5.071], [8.071, 6.354, 0.937], [5.361, 8.801, 0.131], [5.429, 6.152, 4.279], [0.826, 8.289, 2.387], [1.058, 0.439, 5.127], [4.182, 9.221, 7.556], [3.209, 9.146, 1.578], [2.176, 10.101, 3.716], [2.912, 10.25, 5.87], [3.833, 5.981, 1.734], [8.034, 2.329, 6.357], [10.625, 2.894, 9.291], [8.494, 7.436, 5.794], [9.513, 4.508, 7.939], [3.146, 7.371, 10.845], [0.067, 9.533, 7.246], [5.298, 0.9, 6.515], [10.692, 7.209, 7.4], [7.514, 1.857, 1.34], [6.039, 2.518, 10.511], [8.568, 6.735, 9.872], [3.322, 9.95, 10.222], [6.144, 0.049, 4.462], [3.032, 3.333, 8.465]], "Si": [[2.14, 4.353, 7.482], [9.176, 8.149, 10.467], [7.137, 1.42, 11.0], [8.691, 5.741, 2.299], [10.911, 9.997, 8.755], [7.55, 3.124, 2.346], [3.467, 4.65, 9.367], [1.82, 9.566, 2.267], [5.767, 8.934, 7.463], [0.076, 7.19, 1.489], [10.065, 1.507, 9.877], [2.793, 3.318, 4.761], [0.355, 1.622, 4.268], [6.995, 3.506, 6.708], [8.678, 1.819, 4.972], [10.91, 0.345, 1.461], [3.754, 8.811, 0.1], [2.744, 6.066, 0.547], [6.346, 3.894, 9.726], [6.554, 9.538, 10.516]], "Ti": [[4.86, 5.092, 2.933], [9.73, 7.412, 4.343], [9.523, 5.945, 6.746], [6.826, 6.547, 5.393]]}}, "structure_relaxed_by_dft": {"cubic_cell_side_angstrom": 11.197, "positions_angstrom": {"B": [[2.007, 10.69, 4.932], [10.979, 8.383, 6.642], [3.22, 10.083, 7.15], [10.599, 3.845, 8.295], [5.985, 11.126, 5.896], [8.019, 5.922, 10.827], [2.29, 10.136, 9.367], [4.79, 2.027, 6.032], [8.825, 9.883, 2.503], [7.407, 10.991, 3.997]], "O": [[8.461, 1.575, 10.074], [6.861, 3.5, 8.28], [7.457, 4.734, 10.535], [5.046, 4.84, 9.554], [7.473, 4.98, 6.182], [0.55, 4.141, 7.59], [6.533, 11.145, 10.816], [1.427, 2.814, 4.128], [9.593, 10.593, 1.615], [9.718, 9.1, 9.304], [1.015, 9.801, 9.727], [6.511, 10.038, 6.517], [3.554, 2.018, 5.472], [2.469, 10.685, 8.119], [8.838, 4.128, 2.057], [2.815, 4.721, 10.841], [5.539, 3.181, 6.034], [10.301, 5.72, 5.161], [9.248, 8.764, 3.124], [6.432, 9.1, 8.983], [10.461, 0.381, 8.847], [1.219, 6.181, 1.002], [1.049, 10.693, 1.319], [10.731, 1.279, 0.158], [2.538, 4.399, 5.942], [10.985, 8.344, 5.267], [3.729, 3.901, 3.641], [7.955, 8.973, 11.158], [6.093, 7.481, 6.777], [7.853, 2.568, 3.829], [11.021, 1.234, 2.813], [10.418, 7.83, 0.282], [2.702, 5.689, 8.319], [7.546, 10.343, 2.824], [8.031, 6.272, 3.638], [6.244, 4.033, 2.3], [8.545, 0.232, 4.676], [10.245, 6.365, 2.469], [10.268, 2.179, 5.09], [8.07, 6.344, 0.944], [5.37, 8.836, 0.18], [5.451, 6.135, 4.293], [0.785, 8.315, 2.401], [1.051, 0.446, 5.16], [4.229, 9.226, 7.511], [3.158, 9.158, 1.549], [2.126, 10.16, 3.686], [2.917, 10.229, 5.835], [3.841, 5.945, 1.766], [8.037, 2.312, 6.36], [10.626, 2.936, 9.313], [8.532, 7.414, 5.782], [9.492, 4.532, 7.934], [3.208, 7.345, 10.867], [0.011, 9.591, 7.239], [5.273, 0.862, 6.589], [10.695, 7.251, 7.375], [7.525, 1.857, 1.326], [6.036, 2.525, 10.511], [8.575, 6.754, 9.889], [3.34, 9.908, 10.191], [6.183, 0.088, 4.542], [3.009, 3.345, 8.463]], "Si": [[2.122, 4.379, 7.488], [9.186, 8.168, 10.483], [7.141, 1.43, 10.995], [8.707, 5.722, 2.289], [10.912, 10.033, 8.764], [7.585, 3.114, 2.34], [3.463, 4.654, 9.37], [1.78, 9.595, 2.25], [5.814, 8.929, 7.484], [0.08, 7.202, 1.482], [10.067, 1.547, 9.9], [2.8, 3.296, 4.794], [0.357, 1.624, 4.285], [6.997, 3.491, 6.708], [8.708, 1.82, 4.98], [10.885, 0.356, 1.468], [3.765, 8.81, 0.099], [2.771, 6.053, 0.561], [6.347, 3.902, 9.724], [6.563, 9.544, 10.549]], "Ti": [[4.882, 5.061, 2.962], [9.744, 7.425, 4.308], [9.578, 5.953, 6.715], [6.853, 6.532, 5.39]]}}, "run_times": ["melt and quench on the learned potential PET-MAD-S 1.6, 6 runs (97 to 102 atoms): 3,377 to 8,002 s each on 4 vCPUs (AMD EPYC, Intel Xeon).", "r²SCAN+rVV10 relaxation in VASP, 6 runs (97 to 102 atoms): 286 to 1,701 s each on 16 vCPUs (AMD EPYC, Intel Xeon).", "r²SCAN response to a field in VASP, 4 runs (97 to 102 atoms): 1,452 to 1,757 s each on 16 vCPUs (AMD EPYC, Intel Xeon).", "r²SCAN response to a field in VASP (again, by damped steps, as the Born charges had missed their sum rule), with no result: 1,890 s on 16 vCPUs (AMD EPYC).", "r²SCAN+rVV10 elastic constants in VASP, 6 runs (97 to 102 atoms): 870 to 1,732 s each on 16 vCPUs (AMD EPYC, Intel Xeon).", "HSE06 levels in VASP, 4 runs (97 to 102 atoms): 116 to 154 s each on 16 vCPUs (AMD EPYC, Intel Xeon).", "r²SCAN optical spectrum in VASP, 4 runs (97 to 102 atoms): 466 to 735 s each on 16 vCPUs (AMD EPYC, Intel Xeon).", "r²SCAN response to a field in VASP (again, by damped steps, as the Born charges had missed their sum rule), 2 runs (100 to 102 atoms): 1,111 to 1,145 s each on 16 vCPUs (Intel Xeon).", "r²SCAN+rVV10 force constants in VASP, 3 runs (100 to 102 atoms): 518 to 911 s each on 16 vCPUs (AMD EPYC, Intel Xeon)."]}